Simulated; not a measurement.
{"formula": "Al4(P2S6)3", "space_group": "C2", "property": "dielectric response", "method": {"name": "r²SCAN perturbation theory for the field, and r²SCAN+rVV10 finite displacements for the vibrations, at 0 K", "program": "dft", "known_error": "In our tests against measurements, in r²SCAN, electronic permittivities of main-group and closed-shell compounds were typically 4% too high (65 crystals), and static ones under 20 were 4% off (85, mostly measured at room temperature)."}, "notes": ["The indices and the reflectance, at normal incidence, hold well below the gap and above the vibrations, and the polarisability is by Clausius and Mossotti's relation. A single permittivity is a mean over directions, and the single index and the reflectance follow from the mean electronic permittivity. The principal indices are listed lowest first, and the birefringence is their spread.", "Tensors have x along a and y in the plane of a and b, and a Born tensor is that of the atom at its site's listed position, with a row for each direction of the field. An element's sites are numbered in the structure's order.", "The listed frequencies are harmonic, at Γ and transverse, with each degenerate set given once. Stability away from Γ wasn't calculated.", "The static permittivity is for a cell that keeps its shape, so it leaves out any part from a piezoelectric strain.", "The remaining notes are on the crystal's structure and ground state.", "The gap in r²SCAN+rVV10 is typically 20 to 30% too narrow, by our tests."], "structure": {"cell": {"a": 17.579, "b": 10.152, "c": 6.72, "beta": 106.93}, "sites": [["Al", "2a", 0, 0, 0], ["Al", "2a", 0, 0.3489, 0], ["Al", "4c", 0.1741, 0.5222, 0.0011], ["P", "4c", 0.015, 0.6827, 0.1686], ["P", "4c", 0.1462, 0.1757, 0.8327], ["P", "4c", 0.1881, 0.1874, 0.1693], ["S", "4c", 0.08, 0.8466, 0.2535], ["S", "4c", 0.0773, 0.0158, 0.7556], ["S", "4c", 0.0784, 0.1773, 0.2327], ["S", "4c", 0.0853, 0.5127, 0.2326], ["S", "4c", 0.087, 0.6712, 0.7557], ["S", "4c", 0.0859, 0.3555, 0.7675], ["S", "4c", 0.246, 0.3584, 0.2469], ["S", "4c", 0.2467, 0.1782, 0.7478], ["S", "4c", 0.2485, 0.5214, 0.7483]], "relaxed_in": "r²SCAN+rVV10", "starting_structure": "a calculated one from the Materials Project"}, "values": {"static_permittivity": 8.98, "electronic_permittivity": 5.7, "ionic_permittivity": 3.28, "refractive_index": 2.39, "principal_refractive_indices": [2.036, 2.544, 2.545], "birefringence": 0.508, "reflectance_below_the_gap": 0.168, "electronic_polarisability_Å3_per_formula_unit": 83.6, "static_permittivity_tensor": [[11.1, 0, 0.03], [0, 11.2, 0], [0.03, 0, 4.63]], "electronic_permittivity_tensor": [[6.47, 0, -0.02], [0, 6.47, 0], [-0.02, 0, 4.15]], "born_charges_e": [{"site": "Al1", "mean": 2.97, "tensor": [[3.07, 0, -0.35], [0, 3.99, 0], [-0.06, 0, 1.85]]}, {"site": "Al2", "mean": 2.73, "tensor": [[3.26, 0, -0.02], [0, 3.3, 0], [0.03, 0, 1.63]]}, {"site": "Al3", "mean": 2.99, "tensor": [[3.78, 0.4, 0.16], [0.38, 3.32, -0.28], [0.06, -0.08, 1.86]]}, {"site": "P1", "mean": 2.23, "tensor": [[2.67, -0.33, -0.29], [0.69, 3.06, 0.12], [-0.18, 0.21, 0.96]]}, {"site": "P2", "mean": 2.21, "tensor": [[3.09, 0.46, -0.03], [-0.55, 2.65, 0.27], [-0.19, 0.26, 0.9]]}, {"site": "P3", "mean": 2.26, "tensor": [[2.86, -0.75, 0.18], [0.26, 2.96, 0.12], [0.26, 0.01, 0.96]]}, {"site": "S1", "mean": -1.35, "tensor": [[-0.95, -0.2, -0.16], [-0.18, -2.45, 0.12], [-0.18, -0.03, -0.64]]}, {"site": "S2", "mean": -1.35, "tensor": [[-1.87, -0.49, 0.26], [-0.56, -1.53, -0.1], [0.08, -0.19, -0.64]]}, {"site": "S3", "mean": -1.47, "tensor": [[-2.08, 0.23, -0.38], [0.01, -1.52, -0.07], [-0.1, -0.03, -0.81]]}, {"site": "S4", "mean": -1.43, "tensor": [[-1.54, 0.3, 0.28], [0.07, -2.05, -0.3], [0.08, -0.07, -0.7]]}, {"site": "S5", "mean": -1.38, "tensor": [[-2.03, 0.42, 0.03], [0.35, -1.33, 0.27], [0.14, 0.17, -0.78]]}, {"site": "S6", "mean": -1.45, "tensor": [[-1.77, 0.2, 0.14], [0.42, -1.84, -0.37], [0.04, -0.1, -0.73]]}, {"site": "S7", "mean": -1.37, "tensor": [[-1.18, -0.19, -0.23], [-0.08, -2.26, 0.14], [-0.2, -0.02, -0.67]]}, {"site": "S8", "mean": -1.38, "tensor": [[-2.19, 0.54, 0.02], [0.53, -1.19, 0.23], [0.15, 0.17, -0.78]]}, {"site": "S9", "mean": -1.36, "tensor": [[-1.95, -0.74, 0.21], [-0.73, -1.47, -0.08], [0.07, -0.16, -0.66]]}], "infrared_active_frequencies_cm-1": [87, 91, 93, 95, 116, 122, 123, 128, 130, 131, 133, 136, 137, 142, 143, 144, 149, 164, 165, 165, 168, 176, 178, 179, 195, 204, 214, 216, 223, 223, 231, 233, 235, 244, 244, 246, 246, 247, 255, 256, 267, 267, 270, 271, 271, 277, 281, 283, 284, 288, 288, 305, 305, 308, 327, 343, 343, 351, 352, 384, 384, 388, 390, 447, 447, 459, 526, 527, 542, 548, 555, 555, 598, 599, 602, 615, 618, 619, 635, 636, 638], "permittivity_that_each_adds": [0.0, 0.0, 0.04, 0.03, 0.0, 0.0, 0.0, 0.01, 0.04, 0.05, 0.0, 0.05, 0.06, 0.08, 0.01, 0.12, 0.01, 0.0, 0.01, 0.0, 0.0, 0.02, 0.02, 0.0, 0.0, 0.0, 0.0, 0.0, 0.03, 0.02, 0.01, 0.0, 0.0, 0.17, 0.07, 0.33, 0.1, 0.04, 0.0, 0.0, 0.0, 0.0, 0.0, 0.0, 0.0, 0.0, 0.35, 0.45, 0.07, 0.01, 0.01, 0.19, 0.23, 0.0, 0.0, 0.0, 0.0, 0.03, 0.03, 0.01, 0.01, 0.06, 0.0, 0.0, 0.0, 0.08, 0.07, 0.06, 0.0, 0.01, 0.02, 0.02, 0.03, 0.04, 0.01, 0.0, 0.07, 0.06, 0.0, 0.0, 0.0], "other_optical_frequencies_cm-1": [], "highest_polar_longitudinal_frequency_cm-1": 638}, "ground_state": {"method": "r²SCAN+rVV10", "program": "dft", "energy_above_hull_meV_per_atom": 0, "magnetic_order": "none"}, "notes_on_the_results": {"notes": ["Light that passes straight through the layers has indices of 2.544 and 2.545, which differ by 0.001.", "For a field straight across the layers the static permittivity is 4.63. Of the 3.28 that the ions add to the mean permittivity, 0.45 comes from the vibration at 283 cm⁻¹ (kinetic energy 63% S and 29% Al), 0.35 from that at 281 cm⁻¹ (63% S and 29% Al) and 0.33 from that at 246 cm⁻¹ (46% Al and 45% S). The lowest vibration that adds 0.1 or more is at 144 cm⁻¹ (88% S), and adds 0.12. The polar vibrations' mean frequency, weighted by what each adds and taken over inverse squares, is 241 cm⁻¹. That leaves out those under 130 cm⁻¹, which together add only 0.09.", "The lowest optical vibration's kinetic energy is 75% S and 20% P, and the highest one's 61% P and 37% S."]}, "run_times": {"this_property": ["r²SCAN+rVV10 finite-difference Γ-point phonons with their ground state (28 atoms, 32 k-points): 9.4 min on 16 vCPUs (AMD EPYC).", "r²SCAN DFPT permittivity and Born charges with their ground state (28 atoms, 32 k-points, further k-points of its own for the field's response): 67 s on 16 vCPUs (AMD EPYC).", "Together these used 2.8 vCPU-hours."]}}